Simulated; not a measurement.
{"formula": "WTeSe", "space_group": "P-6m2", "property": "electric field gradients and quadrupole couplings", "method": {"name": "r²SCAN+rVV10", "program": "dft", "known_error": "In our tests on 74 crystals, 83 quadrupole couplings of various elements lay typically 10% from the measured ones, and within 25% four times in five, though small ones can be far off."}, "notes": ["The gradients are for atoms at rest. Vzz is the tensor's principal value of largest size. A site's number counts its element's sites in the structure's order.", "Spin–orbit coupling is left out, which can move the gradients at and beside W and Te. In our tests it moved some heavy elements' by next to nothing, and Bi's in Bi₂Se₃ by over half.", "We haven't compared a gradient at W1 and W2 with measurement, so the known error doesn't cover it.", "The remaining notes are on the crystal's structure and ground state.", "The ground state's two gaps alone don't show whether spin–orbit coupling has inverted the bands.", "Without spin–orbit coupling, a narrow gap in r²SCAN+rVV10 of a compound of Sb, Te, Hg or Tl can be too wide as well as too narrow.", "With spin–orbit coupling a gap in r²SCAN+rVV10 is usually too narrow, unless the bands are inverted, so it needn't be nearer the real one than the gap without."], "values": {"sites": {"W1": {"Vzz_1e21_V_per_m2": -20.3, "asymmetry": 0.0}, "W2": {"Vzz_1e21_V_per_m2": -14.1, "asymmetry": 0.0}, "Te": {"Vzz_1e21_V_per_m2": -15.3, "asymmetry": 0.0}, "Se": {"Vzz_1e21_V_per_m2": -10.1, "asymmetry": 0.0, "Vzz_axis": "along c"}}}, "structure": {"cell": {"a": 3.412, "c": 13.705}, "sites": [["W", "1a", 0, 0, 0], ["W", "1d", "1/3", "2/3", 0.5], ["Te", "2g", 0, 0, 0.365], ["Se", "2h", "1/3", "2/3", 0.1188]], "relaxed_in": "r²SCAN+rVV10", "starting_structure": "a calculated one from the Alexandria database"}, "ground_state": {"method": "r²SCAN+rVV10", "program": "dft", "energy_above_hull_meV_per_atom": 49, "magnetic_order": "none"}, "notes_on_the_results": {"notes": ["By Löwdin's projections, Se's p orbital along the axis of Vzz holds 1.53 electrons, and the two across it 1.39 each on average. These counts move charge from anions to cations, so they compare only between sites with like neighbours, and to about 0.03 electron. In our tests an imbalance of under 0.2 electron followed the gradient poorly.", "The remaining notes are on the crystal's structure and ground state.", "Another structure of this formula, one from Alexandria in space group C2/m, lies 34 meV per atom below the crystal."]}, "run_times": {"this_property": ["r²SCAN+rVV10 single point with electric field gradients (6 atoms, 363 k-points): 15 s on 4 vCPUs (AMD EPYC).", "r²SCAN+rVV10 single point (6 atoms, 363 k-points): 17 s on 4 vCPUs (AMD EPYC).", "Together these used 2.1 vCPU-minutes."]}}